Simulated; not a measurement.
{"formula": "C13H8ClF2NO", "space_group": "P-1", "property": "spin–orbit splittings at the band edges", "method": {"name": "r²SCAN with spin–orbit coupling", "program": "dft", "known_error": "In our tests on 11 semiconductors with no atom heavier than tellurium, r²SCAN's split-off energies were typically 5% under the measured ones (in Carrier and Wei, arXiv:cond-mat/0403409), while its gaps are usually too narrow, and its spin splittings have had only one test against measurement (Sakano et al., arXiv:1205.3005)."}, "notes": ["The bands, and so the gap, were made self-consistent with spin–orbit coupling, with no atom moved.", "The crystal has an inversion, which with time reversal keeps every level twofold, so no band's spins are split.", "Coordinates of k are in the reciprocal axes of the conventional cell.", "The remaining notes are on the crystal's structure and ground state.", "In a crystal of molecules, the gap in r²SCAN+rVV10 was typically 35 to 45% narrower than by G₀W₀ in our tests."], "structure": {"cell": {"a": 5.082, "b": 8.001, "c": 13.388, "alpha": 76.56, "beta": 86.57, "gamma": 86.18}, "sites": [["C", "2i", 0.0087, 0.2528, 0.0059], ["C", "2i", 0.0294, 0.6999, 0.7963], ["C", "2i", 0.0532, 0.7781, 0.2671], ["C", "2i", 0.0901, 0.7085, 0.4523], ["C", "2i", 0.1187, 0.1749, 0.5372], ["C", "2i", 0.1493, 0.765, 0.1614], ["C", "2i", 0.1598, 0.107, 0.7217], ["C", "2i", 0.1763, 0.686, 0.3555], ["C", "2i", 0.1886, 0.2079, 0.1736], ["C", "2i", 0.2084, 0.6542, 0.9615], ["C", "2i", 0.2068, 0.1841, 0.0739], ["C", "2i", 0.2283, 0.6301, 0.8619], ["C", "2i", 0.239, 0.0848, 0.6251], ["H", "2i", 0.1866, 0.6339, 0.5194], ["H", "2i", 0.1866, 0.1552, 0.4626], ["H", "2i", 0.2356, 0.2328, 0.8756], ["H", "2i", 0.2588, 0.0319, 0.7883], ["H", "2i", 0.3379, 0.1541, 0.2281], ["H", "2i", 0.3591, 0.5991, 0.0147], ["H", "2i", 0.3763, 0.1133, 0.048], ["H", "2i", 0.3939, 0.5564, 0.8357], ["O", "2i", 0.3863, 0.7603, 0.1358], ["N", "2i", 0.0448, 0.2359, 0.9035], ["Cl", "2i", 0.4323, 0.5339, 0.3492], ["F", "2i", 0.0511, 0.6798, 0.6985], ["F", "2i", 0.4409, 0.9695, 0.6169]], "relaxed_in": "r²SCAN+rVV10", "starting_structure": "a measured one from the Crystallography Open Database"}, "values": {"r²SCAN_gap_without_the_coupling_eV": 3.04, "r²SCAN_gap_with_the_coupling_eV": 3.04, "valence_top_at": "zone-boundary point k = (0, 0.5, 0)", "conduction_bottom_at": "near k = (−0.42, 0.25, 0.08)", "valence_spin_splitting_meV": 0, "valence_spin_splitting_coefficient_α_eV_Å": 0, "conduction_spin_splitting_meV": 0, "conduction_spin_splitting_coefficient_α_eV_Å": 0}, "ground_state": {"method": "r²SCAN+rVV10", "program": "dft", "energy_above_hull_meV_per_atom": 300, "magnetic_order": "none"}, "notes_on_the_results": {"notes": ["Without the coupling, neither edge is a threefold level that lies clear of the other bands, so no split-off energy is given.", "The remaining notes are on the crystal's structure and ground state.", "Its volume ends 9% smaller and its cell's b ends 8% shorter than in the measured structure from which it began. The calculation leaves out thermal and zero-point expansion."]}, "run_times": {"this_property": ["r²SCAN single point, 2 runs (52 atoms): 6 s (24 k-points) and 17 s (96 k-points) on 16 vCPUs.", "r²SCAN single point with band energies, 3 runs (52 atoms, 24 k-points): from 7 s (bands at 15 k-points) to 41 s (bands at 109 k-points) on 16 vCPUs, summing to 84 s.", "r²SCAN+SOC single point with band energies (52 atoms, 24 k-points, with a search for the band edges over many further k-points): 49 s on 16 vCPUs (Intel Xeon).", "Together these used 42 vCPU-minutes."]}}